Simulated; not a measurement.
{"formula": "Ni2Sc2O7", "space_group": "Fd-3m", "property": "self-trapping of a carrier as a small polaron", "of": {"carrier": "hole"}, "method": {"name": "r²SCAN supercell at one k-point, searched from several distortions in PBEsol, with the carrier's self-interaction avoided by taking its energy from an orbital of the distorted, neutral cell and its forces from a run with a twentieth of it, and corrected for the cell's size", "program": "VASP 6.6.1, with our DFT code for the permittivities, and pydefect 0.10.1 for the correction", "known_error": "In 34 cases in oxides and halides, of which only three were free holes, it agreed with measurement on whether a carrier traps itself."}, "notes": ["A starting distortion around a single atom was calculated for O and Ni, and for no other element. The ions of Ni are kept low-spin, and the method hasn't been tested on them."], "values": {"trapping_energy_eV": 0.0}, "structure": {"origin_choice": 2, "cell": {"a": 9.449}, "sites": [["Ni", "16c", 0, 0, 0], ["Sc", "16d", 0.5, 0.5, 0.5], ["O", "8b", 0.375, 0.375, 0.375], ["O", "48f", 0.335, 0.125, 0.125]], "relaxed_in": "r²SCAN", "starting_structure": "a guess, made by putting other elements into another crystal's structure, and relaxing or resizing it with learned potentials"}, "ground_state": {"method": "r²SCAN", "program": "our DFT code", "energy_above_hull_meV_per_atom": 0, "magnetic_order": "none"}, "notes_on_the_results": {"notes": ["The supercell has 88 atoms, and its images lie 9.4 Å apart. In that cell, at one mean-value k-point, away from Γ, VASP relaxed five starting distortions with PBEsol, and then with r²SCAN the two lowest that stayed localised and the likeliest that didn't. In r²SCAN, at that k-point, the undistorted cell's highest filled orbital is 79% on O and 17% on Ni, counting only what lies within spheres about the atoms. The hole's level is the energy of the highest filled orbital of the distorted, neutral cell.", "A localised hole is only metastable, and costs 0.01 eV more than a free one at the valence-band top. So the trapping energy is given as 0, though that cost is within this method's error. Its level lies 0.21 eV above that edge, and the distortion costs 0.22 eV.", "29% of its orbital is on one O. The O's 2 bonds to Ni, of 1.85 Å, shorten by 0.02 Å, and its 2 bonds to Sc, of 2.28 Å, lengthen by 0.15 Å.", "These energies already include pydefect's correction for the cell's small size, mostly for the ions' polarisation beyond it. It lowers the hole's energy by 0.09 eV and deepens its level by 0.16 eV, but those parts depend on the supercell, and only the totals belong to the crystal. The correction uses a high-frequency permittivity of 10.6, and a static permittivity of 22.", "The remaining notes are on the crystal's structure and ground state.", "At its size, the gap in r²SCAN is typically 20 to 40% too narrow, by our tests, and can be under half the real one."]}, "run_times": {"this_property": ["Our DFT code, r²SCAN single point (22 atoms, 4×4×4 k-mesh): 8 s on 4 vCPUs (Intel Xeon).", "Our DFT code, r²SCAN DFPT Γ-point phonons, permittivity and Born charges with their ground state (22 atoms, 5×5×5 k-mesh, further k-points of its own for the field's response): 97 s on 16 vCPUs (Intel Xeon).", "pydefect, finite-size charge corrections, 6 runs: 3 to 7 s each on 4 vCPUs (AMD EPYC), summing to 29 s."]}}